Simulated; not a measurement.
{"formula": "Ca4Hf4O11", "space_group": "Pm", "property": "lattice thermal conductivity", "of": {"temperature_K": 300}, "method": {"name": "the phonons' Boltzmann equation with three-phonon, four-phonon and isotope scattering, and wave-like tunnelling between branches, on forces from r²SCAN", "program": "The DFT code, phono3py 4.13 and FourPhonon 1.3, with our own scripts for the force constants", "known_error": "In our test of r²SCAN near 300 K on 44 crystals that are bonded in three dimensions, it lay typically 13% above single crystals' measured values and 50% above polycrystals', and one in ten was off by a factor of 2."}, "notes": ["The crystal is taken as perfectly ordered, and any mixing of its elements on one kind of site, as in a solid solution, would usually lower the conductivity, and greatly if their masses differ widely.", "The conductivity is a mean over directions, for the perfect lattice as it is at 0 K, whether or not that survives to this temperature.", "The force constants were fitted to the forces in 142 randomly displaced supercells, with Born charges found by perturbation theory with r²SCAN.", "The strongest bonds set the cubic forces' share, which says little of a loosely held atom.", "The carriers' medians are weighted by the heat that each mode carries, and that of the free path needn't be the product of the other two. These medians follow whichever modes still carry the heat, so more scattering can raise them.", "Branches are counted from the lowest at each wavevector.", "The phonons' mesh has 405 wavevectors, and a listed mode's share of the heat is that of all its equivalent wavevectors together. The modes nearest Γ also stand for the longer waves that the mesh misses, so their shares, and those of the lowest frequencies, depend on the mesh.", "Tunnelling between branches is in the conductivity, and is left out of the shares of the heat and of the medians.", "An element's sites are numbered in the order in which the structure lists them.", "Wavevectors q are in the reciprocal axes of the conventional cell.", "The values leave out spin–orbit coupling."], "structure": {"cell": {"a": 5.575, "b": 7.962, "c": 5.728, "beta": 89.97}, "sites": [["Ca", "1a", 0, 0, 0], ["Ca", "1a", 0.4799, 0, 0.4953], ["Ca", "1b", 0.4967, 0.5, 0.5778], ["Ca", "1b", 0.9656, 0.5, 0.0968], ["Hf", "2c", 0.4896, 0.2503, 0.0442], ["Hf", "2c", 0.989, 0.2503, 0.547], ["O", "1a", 0.5932, 0, 0.0866], ["O", "1a", 0.8892, 0, 0.5868], ["O", "1b", 0.0859, 0.5, 0.5077], ["O", "2c", 0.1902, 0.1968, 0.2475], ["O", "2c", 0.293, 0.1988, 0.7482], ["O", "2c", 0.69, 0.2998, 0.344], ["O", "2c", 0.789, 0.3025, 0.8454]], "relaxed_in": "r²SCAN", "starting_structure": "a calculated one from the Open Quantum Materials Database"}, "values": {"conductivity_W_per_m_K": 3.4, "conductivity_by_axis_W_per_m_K": {"a": 3.7, "b": 3.1, "c": 3.6}, "isotopically_pure_conductivity_W_per_m_K": 3.4, "conductivity_in_100_nm_grains_W_per_m_K": 2.5, "conductivity_by_axis_within_one_100_nm_grain_W_per_m_K": {"a": 2.6, "b": 2.3, "c": 2.6}, "frequency_below_which_heat_is_carried_in_100_nm_grains_cm-1": {"50%": 67, "90%": 295}, "percent_of_heat_by_the_lowest_three_branches_in_100_nm_grains": 65, "lattice_thermal_diffusivity_mm2_per_s": 1.4, "isochoric_heat_capacity_MJ_per_m3_K": 2.52, "heat_carriers": {"median_free_path_nm": 35, "median_speed_km_per_s": 3.0, "median_lifetime_ps": 9.8, "percent_of_heat_capacity_that_carries_half_the_heat": 0.42}, "frequency_below_which_heat_is_carried_cm-1": {"50%": 56, "90%": 235}, "percent_of_heat_by_frequency_cm-1": {"0 to 50": 45, "50 to 100": 35, "100 to 150": 6, "150 to 200": 3, "200 to 250": 2, "250 to 300": 3, "300 to 350": 1, "350 to 400": 1, "over 400": 4}, "percent_of_heat_by_branch": {"1": 26, "2": 25, "3": 25, "4": 2, "5": 1, "6": 0, "7 to 57": 20}, "modes_that_carry_the_most_heat": [{"branch": 3, "at": "q = (0, 0, 1/9)", "equivalent_wavevectors": 2, "frequency_cm-1": 43, "speed_km_per_s": 6.5, "lifetime_ps": 23, "percent_of_heat": 4.2}, {"branch": 3, "at": "q = (1/9, 0, 0)", "equivalent_wavevectors": 2, "frequency_cm-1": 41, "speed_km_per_s": 6.0, "lifetime_ps": 24, "percent_of_heat": 3.9}, {"branch": 1, "at": "q = (1/9, 0, 0)", "equivalent_wavevectors": 2, "frequency_cm-1": 23, "speed_km_per_s": 3.4, "lifetime_ps": 72, "percent_of_heat": 3.8}, {"branch": 3, "at": "q = (0, 1/5, 0)", "equivalent_wavevectors": 2, "frequency_cm-1": 46, "speed_km_per_s": 5.0, "lifetime_ps": 20, "percent_of_heat": 3.0}, {"branch": 1, "at": "q = (0, 1/5, 0)", "equivalent_wavevectors": 2, "frequency_cm-1": 27, "speed_km_per_s": 3.2, "lifetime_ps": 43, "percent_of_heat": 2.7}, {"branch": 3, "at": "q = (0, 1/5, 1/9)", "equivalent_wavevectors": 4, "frequency_cm-1": 62, "speed_km_per_s": 5.2, "lifetime_ps": 10, "percent_of_heat": 2.7}, {"branch": 2, "at": "q = (0, 0, 1/9)", "equivalent_wavevectors": 2, "frequency_cm-1": 25, "speed_km_per_s": 3.7, "lifetime_ps": 34, "percent_of_heat": 2.1}, {"branch": 3, "at": "q = (1/9, 1/5, 0)", "equivalent_wavevectors": 4, "frequency_cm-1": 59, "speed_km_per_s": 4.9, "lifetime_ps": 9.1, "percent_of_heat": 2.0}], "heat_capacity_weighted_anharmonic_linewidth_percent_of_frequency": 2.9, "cubic_forces_at_classical_thermal_displacements_percent_of_harmonic": 15, "four_phonon_percent_of_heat_carrying_phonons_scattering": 12, "tunnelling_percent_of_conductivity": 16}, "ground_state": {"method": "r²SCAN", "program": "dft", "energy_above_hull_meV_per_atom": 68, "magnetic_order": "none"}, "notes_on_the_results": {"notes": ["The conductivity would be 13% higher without four-phonon scattering, and unchanged in the relaxation-time approximation.", "Our own correction for the longest sound waves, which phono3py's mesh samples poorly, gives 15% of the conductivity.", "The grains' walls are taken to scatter every phonon. The conductivity in grains includes 0.57 W/(m K) of tunnelling, which was calculated again with the walls' scattering added to the modes' widths. The values by axis within one grain include tunnelling.", "Tunnelling isn't calculated again for the mean values without four-phonon scattering and with one isotope of each element, but is held at 0.57 W/(m K).", "By the fitted force constants, the lowest optical mode at Γ is 81 cm⁻¹, with 68% of its kinetic energy on Hf (36% on Hf1 and 32% on Hf2) and 26% on O (13% on O7); and the lowest mode of the waves that double the cell, at q = (0, 1/2, 0), is 61 cm⁻¹, moving the atoms mostly along a, with 72% of its kinetic energy on Hf (37% on Hf2 and 35% on Hf1), 18% on O and 10% on Ca. A mode can be low because its atoms are heavy, so these shares needn't show which atom is held most loosely.", "A separate calculation of its harmonic spectrum, by frozen waves, found no imaginary mode at its own wavevectors.", "The remaining notes are on the crystal's structure and ground state.", "At its size, the gap in r²SCAN is typically 20 to 40% too narrow, by our tests, and can be under half the real one."]}, "run_times": {"this_property": ["Drawing of randomly displaced supercells: 5 s on 4 vCPUs (AMD EPYC).", "r²SCAN single point, 19 runs: from 3 s (76 atoms, 2×2×2 k-mesh) to 4 s (95 atoms, 12 k-points) on one H100 GPU, summing to 67 s.", "r²SCAN single point, 54 runs: from 8 s (57 atoms, 2×2×2 k-mesh) to 45 s (76 atoms, 2×2×2 k-mesh) on 16 vCPUs, summing to 18 min.", "r²SCAN single point, 73 runs: from 18 s (57 atoms, 6 k-points) to 5.1 min (95 atoms, 4 k-points) on 4 vCPUs, summing to 79 min.", "r²SCAN DFPT permittivity and Born charges with their ground state (19 atoms, 96 k-points, further k-points of its own for the field's response): 13 s on one H100 GPU.", "phono3py and FourPhonon, phonon Boltzmann transport with three-phonon scattering and randomly sampled four-phonon processes, after a fit of force constants to given forces (19 atoms, 405 three-phonon q-points): 12 min on 16 vCPUs (AMD EPYC).", "Together these used 13 vCPU-hours and 80 s of an H100."]}}